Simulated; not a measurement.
{"formula": "Li2MnV(PO4)2(OH)2", "space_group": "P-1", "property": "refractive index and optical absorption", "method": {"name": "r²SCAN+U by independent particles, moved to HSE06's gap, without excitons, local fields, phonons or spin–orbit coupling", "program": "dft", "known_error": "We have no test on magnets, and in our tests on 54 other crystals with direct gaps over 1.2 eV, it missed the refractive index measured below the gap by 3% on average."}, "notes": ["The onsets share the error of HSE06's gap. In our tests on 44 magnetic insulators of 3d metals, HSE06 missed the measured gap, mostly an edge of absorption, by 0.7 eV on average, and was usually too wide.", "The remaining notes are on the crystal's structure and ground state.", "In our tests on oxides, the gap in r²SCAN with a U missed measured ones by 0.5 eV on average, and was about as often too wide as too narrow.", "r²SCAN+U can choose the wrong magnetic order, or give one to a crystal that really has none."], "caution": "Some of these results are doubtful; see the notes after them.", "values": {"refractive_index_at_long_wavelengths": 1.8, "electronic_permittivity": 3.24, "refractive_index_at_589_nm": 1.88, "refractive_index_at_589_nm_by_polarisation": {"at 36° from b": 1.75, "at 44° from a": 1.87, "at 13° from c": 2.01}, "birefringence_at_long_wavelengths": 0.135, "birefringence_at_589_nm": 0.255, "abbe_number": null, "onset_of_direct_absorption_at_1_per_μm_eV": 2.74, "onset_above_band_gap_eV": 0.01, "onset_of_direct_absorption_at_10_per_μm_eV": 2.74, "direct_absorption_at_589_nm_per_μm": 0, "efficiency_of_an_ideal_solar_cell_0.5_μm_thick_by_direct_absorption_percent": 5.5}, "structure": {"cell": {"a": 5.148, "b": 5.372, "c": 7.215, "alpha": 104.64, "beta": 110.49, "gamma": 99.29}, "sites": [["Li", "2i", 0.2498, 0.6063, 0.1756], ["Mn", "1a", 0, 0, 0], ["V", "1b", 0, 0, 0.5], ["H", "2i", 0.36, 0.0679, 0.3412], ["P", "2i", 0.3244, 0.6325, 0.769], ["O", "2i", 0.117, 0.6377, 0.8771], ["O", "2i", 0.1611, 0.9529, 0.2713], ["O", "2i", 0.2688, 0.794, 0.6171], ["O", "2i", 0.3135, 0.3434, 0.6535], ["O", "2i", 0.3614, 0.2486, 0.0646]], "relaxed_in": "r²SCAN+U (U = 1.7 eV on Mn and 1 eV on V)", "starting_structure": "a calculated one from the Materials Project"}, "ground_state": {"method": "r²SCAN+U", "program": "dft", "energy_above_hull_meV_per_atom": 10, "magnetic_order": "antiferromagnetic", "kind_of_order_is_decided_in_this_method": false}, "notes_on_the_results": {"notes": ["Every transition is moved up by 1.48 eV, which makes the least direct gap 2.74 eV, as in HSE06. That is also its band gap.", "The transition across r²SCAN+U's least direct gap is weak: its Kane energy 2|p|²/m is 0.12 eV, as a mean over polarisations. No transition at that point up to 3.0 eV higher has a mean Kane energy of 1 eV. But absorption is strong just above that gap, so the transition across the least direct gap doesn't describe the edge.", "Some polarisation reaches 1 per μm at 2.74 eV, but from 3.65 to 3.91 eV none does, and only at 4.51 eV do they all. The first polarisation lies at 16° from c and the last at 18° from c, 33° apart. In between, the strongest absorption falls back to 0.00 per μm, at 4.26 eV.", "Up to 10 eV, the mean ε₂, smoothed by 0.1 eV, has peaks of 1.2 at 5.1 eV, 1.7 at 6.8 eV, 1.9 at 7.8 eV and 1.8 at 9.2 eV.", "The mean index rises by 0.1632 from 656 to 486 nm, for an Abbe number of 5.4, which doesn't count, since the crystal absorbs at or near those wavelengths.", "Sunlight (AM1.5G) offers 3.7 mA/cm² above the band gap of 2.74 eV, of which a film 500 nm thick on a mirror, with no reflection at its front, absorbs 2.5. With only the radiative loss of a perfect absorber with that gap, a film's efficiency would be 5.5%. That is as uncertain as the absorption near the edge.", "The shift exceeds the gap that it corrects, so the strength of the absorption near the edge is uncertain. Where that absorption is strong, the index is uncertain too, even at long wavelengths. In a magnet one shift for all transitions is crude, and those within an ion's own shell, which colour many such crystals, are missing.", "A weaker band lies below the main absorption, and the onset at 1 per μm may be either's.", "The remaining notes are on the crystal's structure and ground state.", "The magnetic order is undecided, since the lowest states are too close to rank with confidence.", "The gap depends on the order: in r²SCAN+U and on the same k-points, another state, with a net moment of 6.0 μB per formula unit, has a gap that is 0.15 eV narrower."]}, "run_times": {"this_property": ["HSE06 single point with band energies (36 atoms, 3×3×3 k-mesh, bands at 9 k-points, spin-polarised): 48 s on 16 vCPUs (AMD EPYC).", "r²SCAN+U single point with independent-particle optics (36 atoms, 144 k-points, 212 bands, k·p interpolation between the k-points, spin-polarised): 3.3 min on 16 vCPUs (Intel Xeon).", "r²SCAN+U single point with independent-particle optics (36 atoms, 144 k-points, 1 k-point for the optics, 64 empty bands, spin-polarised): 68 s on 16 vCPUs (Intel Xeon).", "Together these used 83 vCPU-minutes."]}}